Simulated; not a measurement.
{"formula": "MgTi2O5", "space_group": "Cmcm", "property": "relaxed structure and ground state", "method": {"name": "PBE0", "program": "dft", "in_general": "The crystal is relaxed with density functional theory in a plane-wave PAW code, using PBE0, a hybrid functional with a quarter of exact exchange, with spin. DFT starts from a learned potential's guess (PET-MAD or PET-OMat) where that lies near the starting structure, and from the starting structure too where the guess goes far. A few collinear magnetic orders are tried wherever a moment survives, and the relaxation keeps the starting symmetry unless such an order lowers it. All this is at 0 K, for perfectly ordered crystals, without zero-point energy, spin–orbit coupling, a Hubbard U or long-range dispersion forces. Here r²SCAN relaxes each crystal first and searches its magnetic orders. PBE0 then relaxes it again on a coarser k-mesh, and its energy is corrected to the usual mesh by the change that r²SCAN shows between the two. In HSE06, where we tested it, that leaves an error of about 2 meV per atom in an insulator, and up to 20 in a metal. Where both functionals give a crystal no moments and a gap of over 0.15 eV, and r²SCAN shows that the coarser mesh displaces its structure, that is corrected in the same way.", "caveats": ["Real samples have Mg and Ti partly exchanged. This is the fully ordered structure."]}, "structure": {"cell": {"a": 3.716, "b": 9.701, "c": 10.001}, "sites": [["Mg", "4c", 0, 0.1953, 0.25], ["Ti", "8f", 0, 0.1327, 0.5671], ["O", "4c", 0, 0.7843, 0.25], ["O", "8f", 0, 0.046, 0.1122], ["O", "8f", 0, 0.3134, 0.0619]], "relaxed_in": "PBE0", "starting_structure": "a calculated one from the Materials Project", "before_relaxation": {"space_group": "Cmcm", "cell": {"a": 3.741, "b": 9.735, "c": 10.001}, "sites": [["Mg", "4c", 0, 0.1964, 0.25], ["Ti", "8f", 0, 0.1333, 0.5667], ["O", "4c", 0, 0.7832, 0.25], ["O", "8f", 0, 0.0469, 0.1132], ["O", "8f", 0, 0.3134, 0.0621]]}}, "values": {"volume_Å3_per_atom": 11.27, "density_g_per_cm3": 3.69, "band_gap_eV": 5.3, "least_direct_gap_eV": 5.34, "magnetic_order": "none"}, "notes_on_the_results": {"notes": ["Relaxed MgTi₂O₅: space group Cmcm, 16 atoms in the primitive cell, 11.27 Å³ per atom, 3.69 g/cm³", "Neighbours: Mg has 6 O (2 at 2.00, 2 at 2.05 and 2 at 2.20 Å). Ti has 6 O at 1.79 to 2.18 Å [TiO₆ octahedron, uneven bonds, angles 76 to 106°]. O1 has 2 Ti at 2.00 Å and 2 Mg at 2.05 Å. O2 has 2 Ti at 1.79 and 1.98 Å and 1 Mg at 2.00 Å. O3 has 3 Ti (2 at 1.93 and 1 at 2.18 Å, the nearest two 148° apart) and 1 Mg at 2.20 Å. The shortest Ti–Ti distance is 2.90 Å, Mg–Ti 3.10 Å and Mg–Mg 3.72 Å.", "Formation energy: −3.165 eV per atom, from hcp Mg (space group P6_3/mmc), ω-Ti (space group P6/mmm; PBE0 puts this form 12 meV per atom lower than hcp Ti) and O₂ molecules.", "Magnetism: no moments.", "r²SCAN had relaxed the crystal to 11.35 Å³ per atom.", "Band gap (PBE0): 5.30 eV, indirect, from Γ to the zone-boundary point k = (0, 1, 0). The least direct gap is 5.34 eV, at Γ. On this structure r²SCAN's gap is 3.32 eV, and its least direct gap is 3.35 eV. Here k is in the reciprocal axes of the conventional cell."]}, "run_times": {"this_calculation": ["r²SCAN single point, 4 runs (16 atoms): from 10 s (24 k-points) to 36 s (240 k-points) on 4 vCPUs (Intel Xeon), summing to 92 s.", "r²SCAN relaxation (16 atoms, 48 k-points, 5 steps): 55 s on 4 vCPUs (Intel Xeon).", "PBE0 relaxation (16 atoms, 24 k-points, 5 steps): 3.1 min on 16 vCPUs (Intel Xeon).", "r²SCAN single point with band energies (16 atoms, 48 k-points, bands at 84 k-points): 14 s on 16 vCPUs (Intel Xeon).", "r²SCAN single point with band energies (16 atoms, 48 k-points, bands at 8 k-points): 7 s on 4 vCPUs (Intel Xeon).", "PBE0 single point with band energies (16 atoms, 30 k-points, bands at 3 k-points): 27 s on 16 vCPUs (AMD EPYC).", "Together these used 71 vCPU-minutes."]}}